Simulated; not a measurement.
{"material": "amorphous Si₆₃P₂₅Y₁₂ oxide", "nominal_atomic_percent": {"O": 67.37, "P": 8.16, "Si": 20.55, "Y": 3.92}, "how_its_cells_were_made": "The learned potential PET-MAD-S 1.6 cooled 6 melts of about 99 atoms (starting temperature 3800 to 4400 K) at 84 to 97 K/ps, with its pressure corrected to DFT's, to 45% of their starting temperature, and then to 300 K in a few ps. VASP, in r²SCAN+rVV10 without spin, then relaxed each glass's atoms and volume at 0 K. Springs kept the hot anions from pairing. So fast a quench leaves more disorder than a real glass has, and the composition may really crystallise or unmix.", "cell": "Number 2 of 6. One cell's values scatter about the glass's.", "atoms_in_the_cell": {"O": 66, "P": 8, "Si": 20, "Y": 4}, "structure": {"method": "A learned potential's quench, last relaxed in r²SCAN+rVV10 by our DFT code.", "cubic_cell_side_angstrom": 11.38, "positions_angstrom": {"O": [[6.93, 7.33, 2.41], [2.41, 1.56, 11.37], [7.31, 5.29, 1.04], [8.13, 3.12, 7.92], [2.73, 6.83, 6.37], [1.72, 10.92, 8.9], [8.77, 8.21, 0.86], [11.23, 5.26, 5.5], [3.28, 9.61, 7.04], [7.87, 10.32, 5.47], [6.48, 0.51, 0.2], [10.05, 4.88, 7.88], [4.82, 8.7, 5.24], [1.98, 3.44, 6.55], [4.46, 11.12, 1.51], [3.86, 2.77, 5.28], [1.47, 2.58, 4.01], [7.6, 5.15, 3.45], [9.38, 1.76, 5.96], [8.21, 9.56, 2.99], [0.51, 1.69, 8.25], [10.26, 7.26, 6.95], [1.8, 5.56, 8.39], [3.45, 7.29, 8.78], [1.57, 9.81, 4.12], [8.63, 5.6, 5.78], [10.28, 7.49, 10.34], [6.1, 2.18, 2.11], [3.94, 11.1, 5.12], [6.18, 11.13, 3.6], [1.1, 11.06, 1.28], [11.28, 0.99, 10.79], [10.1, 2.99, 9.67], [2.97, 3.99, 11.35], [10.27, 2.6, 3.66], [8.29, 4.82, 9.96], [10.43, 9.51, 8.35], [5.56, 10.36, 6.93], [0.87, 8.66, 1.93], [7.11, 2.92, 11.27], [10.77, 9.64, 0.28], [6.97, 1.11, 6.72], [1.35, 0.19, 6.25], [8.8, 9.66, 10.3], [0.71, 7.2, 3.97], [5.23, 5.56, 2.62], [4.31, 3.75, 7.93], [3.12, 7.81, 3.14], [7.32, 3.36, 5.4], [10.95, 0.13, 4.45], [6.42, 9.52, 0.99], [3.4, 2.54, 2.08], [4.89, 10.2, 10.56], [8.58, 0.7, 3.64], [1.87, 9.2, 11.08], [1.21, 8.03, 8.01], [0.48, 2.3, 1.61], [5.66, 5.07, 10.4], [2.31, 5.03, 4.43], [7.83, 10.27, 8.03], [3.15, 1.38, 7.67], [11.33, 9.35, 5.98], [0.27, 4.69, 2.94], [4.74, 2.26, 11.31], [5.96, 5.7, 5.45], [9.57, 0.53, 8.96]], "P": [[5.45, 10.64, 0.49], [6.14, 1.99, 0.64], [0.9, 9.6, 0.74], [4.34, 9.92, 6.0], [2.28, 6.86, 7.8], [6.68, 5.78, 2.38], [3.33, 2.68, 0.59], [9.69, 8.61, 11.05]], "Si": [[9.14, 3.98, 8.85], [0.94, 1.16, 0.58], [11.16, 8.52, 7.33], [3.45, 2.82, 7.0], [2.38, 3.48, 4.99], [7.31, 4.97, 5.1], [1.68, 8.38, 3.35], [7.96, 2.37, 6.51], [9.82, 1.28, 4.47], [0.65, 10.58, 5.22], [7.04, 4.59, 10.94], [7.66, 10.78, 3.92], [7.07, 10.87, 6.76], [0.27, 3.06, 3.01], [9.18, 10.36, 8.86], [7.56, 8.7, 1.83], [10.75, 1.56, 9.37], [1.68, 0.65, 7.77], [10.05, 5.73, 6.52], [0.75, 5.62, 4.2]], "Y": [[3.2, 9.5, 9.24], [4.54, 1.0, 3.47], [4.22, 6.7, 4.65], [3.73, 5.03, 9.53]]}}, "density": {"method": "The volume that VASP's r²SCAN+rVV10 gave after the learned potential's quench.", "known_error": "It was 4% from the measured density (root mean square) in 45 oxide glasses and dense films.", "g_per_cm3": 2.5}, "thermal_conductivity": {"method": "Calculated by the harmonic theory of Allen and Feldman, in r²SCAN+rVV10 without spin, by our plane-wave PAW DFT code. That relaxed the cell's atoms again at its volume, to 0.003 eV/Å, and found its force constants by perturbation theory, at 500 eV and Γ. They were interpolated to 4×4×4 wavevectors, with the long-ranged forces of the Born charges. A mode's diffusivity sums its couplings to the others by the heat flux, and we gave that sum's delta function a Gaussian's standard deviation of 1.5 meV, which is four spacings of the lower half of the modes. The modes have Bose–Einstein statistics, and the structure is frozen at every temperature. Anharmonicity, the long free paths of sound waves, any electrons' heat and a film's interfaces are left out.", "known_error": "It usually reads low, and it failed its check on films. For about 55 bulk oxide glasses at room temperature, it gave a median 0.8 of the measured value, and 0.65 to 1.1 for eight in ten. About a quarter of those were measured as diffusivities, which we multiplied by our own heat capacities. For 19 oxide and nitride films the median was 0.8 too, but that range was 0.5 to 1.6, and it predicted the changes between one laboratory's films no better than assuming none. In–Zn and In–Ga–Zn oxides read 0.45 to 0.75, and no oxide of Hf or Zr could be checked. Other temperatures are nearly unchecked, and the cold values can be much lower still, as Si₃N₄'s was at 100 K.", "at_300_k_w_per_m_k": 0.706, "along_x_y_and_z_at_300_k_w_per_m_k": [0.587, 0.782, 0.75], "by_temperature_w_per_m_k": {"100 K": 0.391, "150 K": 0.516, "200 K": 0.6, "250 K": 0.66, "300 K": 0.706, "400 K": 0.772, "500 K": 0.815, "600 K": 0.844}}, "dielectric_response": {"method": "Perturbation theory in r²SCAN+rVV10 by our DFT code, on a shifted 2×2×2 mesh, with the ions' part from the harmonic modes at Γ. One soft mode can dominate that part in a cell.", "known_error": "These weren't themselves checked against measurements. In 356 oxide cells both constants were a median 2% above those of a method in VASP, whose static constant erred by about 25% against measured oxides. That one was 1.6 to 1.8 times too high for five of nine films with much La or Zr, and only 0.4 to 0.6 of the four highest measured constants, those of Nb₂O₅, SrTa₂O₆, LaLuO₃ and a bismuth borate.", "electronic_dielectric_constant": 2.27, "static_dielectric_constant": 4.57, "mean_born_charges_e": {"O": -1.63, "P": 3.48, "Si": 3.26, "Y": 3.6}}, "run_times": ["r²SCAN+rVV10 relaxation, perturbation theory with a field and Allen–Feldman sums in our DFT code (98 atoms): 480 s on 16 vCPUs (AMD EPYC)."]}